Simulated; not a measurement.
{"formula": "Li2BaCaP2", "space_group": "P-3m1", "property": "phonon spectrum", "method": {"name": "harmonic phonons by finite displacements in r²SCAN", "program": "The DFT code for the forces and phonopy 4.13 for the interpolation, with our own scripts for the force constants and sums", "known_error": "In our tests of r²SCAN on insulators without moments, the highest optical frequency at Γ, without any longitudinal shift, was typically 1.3% from the measured one (91 crystals) and the entropy at 298 K 1.2% (62), with nine in ten within about 6 and 4%, but one soft polar mode was 30% too low."}, "notes": ["The force constants are from frozen waves at 13 distinct wavevectors, on a superlattice that is at least 17 Å across.", "The LO–TO splitting is from Born charges and ε∞ found by perturbation theory with r²SCAN.", "The optical frequencies at Γ are without the shift of the longitudinal modes.", "The sums over the modes are given whether or not the crystal survives to each temperature, and leave out anharmonicity and thermal expansion.", "An instability between the calculated wavevectors could be missed, as could a weak one to a uniform strain.", "The Debye temperature is that of a Debye spectrum with the same mean frequency, and can lie far from the usual one, which rests on the sound waves.", "The dispersion's lines are in the reciprocal axes of the conventional cell, and run from Γ up to the wave that doubles the primitive cell. A point with * is interpolated, which is least sure for the lowest branches, and can make a real mode imaginary. At ζ = 0 the longitudinal modes have their shift for that direction."], "values": {"has_imaginary_modes": false, "highest_frequency_cm-1": 436, "optical_frequencies_at_gamma_cm-1": [83, 83, 107, 171, 174, 174, 199, 199, 219, 254, 277, 398, 398, 409, 409], "highest_longitudinal_frequency_at_gamma_cm-1": 436, "frequencies_at_zone_boundary_cm-1": {"M": [35, 68, 80, 129, 136, 151, 157, 171, 186, 196, 237, 245, 266, 290, 391, 402, 403, 423], "A": [53, 53, 74, 74, 74, 131, 169, 169, 202, 203, 203, 239, 277, 297, 398, 398, 409, 409], "L": [67, 82, 90, 99, 136, 145, 146, 173, 181, 200, 249, 251, 263, 291, 391, 402, 405, 423]}, "dispersion_cm-1": {"(ζ, 0, 0)": {"ζ = 0": [0, 0, 0, 83, 89, 107, 171, 174, 174, 199, 219, 254, 267, 277, 398, 398, 409, 436], "ζ = 1/8*": [35, 36, 55, 89, 90, 111, 175, 176, 187, 199, 207, 252, 256, 283, 397, 403, 407, 433], "ζ = 1/4": [56, 59, 64, 109, 111, 123, 179, 181, 186, 199, 217, 242, 250, 288, 394, 405, 410, 426], "ζ = 3/8*": [45, 65, 76, 126, 128, 139, 160, 183, 186, 198, 231, 246, 256, 289, 391, 403, 406, 424], "ζ = 1/2": [35, 68, 80, 129, 136, 151, 157, 171, 186, 196, 237, 245, 266, 290, 391, 402, 403, 423]}, "(ζ, ζ, 0)": {"ζ = 0": [0, 0, 0, 83, 89, 107, 171, 174, 174, 199, 219, 254, 267, 277, 398, 398, 409, 436], "ζ = 1/6*": [60, 62, 66, 116, 116, 126, 171, 186, 196, 201, 219, 238, 251, 286, 398, 401, 413, 420], "ζ = 1/4": [57, 73, 78, 124, 124, 140, 154, 176, 205, 218, 232, 250, 257, 281, 392, 400, 412, 413], "ζ = 1/3*": [72, 72, 79, 120, 120, 144, 158, 158, 214, 233, 233, 254, 269, 269, 387, 401, 410, 410], "ζ = 1/2": [35, 68, 80, 129, 136, 151, 157, 171, 186, 196, 237, 245, 266, 290, 391, 402, 403, 423]}, "(0, 0, ζ)": {"ζ = 0": [0, 0, 0, 83, 83, 171, 174, 174, 179, 199, 199, 240, 277, 295, 398, 398, 409, 409], "ζ = 1/8*": [18, 18, 25, 82, 82, 162, 173, 173, 186, 200, 200, 240, 277, 296, 398, 398, 409, 409], "ζ = 1/4": [34, 34, 47, 80, 80, 150, 171, 171, 194, 201, 201, 240, 277, 296, 398, 398, 409, 409], "ζ = 3/8*": [47, 47, 66, 76, 76, 137, 169, 169, 200, 202, 202, 239, 277, 296, 398, 398, 409, 409], "ζ = 1/2": [53, 53, 74, 74, 74, 131, 169, 169, 202, 203, 203, 239, 277, 297, 398, 398, 409, 409]}}, "density_of_states": {"bin_width_cm-1": 25, "percent_of_modes": [0, 2, 10, 6, 7, 9, 6, 11, 7, 8, 7, 6, 0, 0, 0, 8, 14, 0]}, "mean_frequency_cm-1": 219, "mean_frequency_by_element_cm-1": {"Li": 334, "Ba": 80, "Ca": 165, "P": 201}, "debye_temperature_of_the_mean_frequency_K": 421, "widest_gap_cm-1": 90, "branch_groups": [{"branches": 14, "range_cm-1": [0, 297], "kinetic_energy_percent": {"P": 41, "Ba": 21, "Ca": 20, "Li": 17}}, {"branches": 4, "range_cm-1": [387, 436], "kinetic_energy_percent": {"Li": 91}}], "zero_point_energy_meV_per_atom": 40.8, "vibrational_free_energy_meV_per_atom": {"50 K": 40, "100 K": 37, "200 K": 21, "298 K": -4, "600 K": -124, "1000 K": -342}, "vibrational_entropy_J_per_K_mol_atoms": {"50 K": 3.0, "100 K": 9.3, "200 K": 20.8, "298 K": 29.3, "600 K": 45.7, "1000 K": 58.2}, "isochoric_heat_capacity_J_per_K_mol_atoms": {"50 K": 5.8, "100 K": 12.8, "200 K": 19.8, "298 K": 22.3, "600 K": 24.2, "1000 K": 24.7}, "isochoric_specific_heat_at_298_K_J_per_g_K": 0.528, "mean_on_site_force_constant_N_per_m": {"Li": 50, "Ba": 62, "Ca": 79, "P": 80}, "rms_displacement_along_one_axis_at_298_K_Å": {"Li": 0.157, "Ba": 0.109, "Ca": 0.114, "P": 0.097}, "rms_displacement_along_one_axis_at_0_K_Å": {"Li": 0.095, "Ba": 0.042, "Ca": 0.056, "P": 0.055}, "rms_displacement_by_axis_at_298_K_Å": {"Li": {"c": 0.219, "perpendicular to c": 0.115}, "Ba": {"c": 0.105, "perpendicular to c": 0.11}, "Ca": {"c": 0.101, "perpendicular to c": 0.12}, "P": {"c": 0.115, "perpendicular to c": 0.088}}}, "structure": {"cell": {"a": 4.421, "c": 7.825}, "sites": [["Li", "2d", "1/3", "2/3", 0.3202], ["Ba", "1a", 0, 0, 0], ["Ca", "1b", 0, 0, 0.5], ["P", "2d", "1/3", "2/3", 0.7155]], "relaxed_in": "r²SCAN", "starting_structure": "a calculated one from the Alexandria database"}, "ground_state": {"method": "r²SCAN", "program": "dft", "energy_above_hull_meV_per_atom": 5, "magnetic_order": "none"}, "notes_on_the_results": {"notes": ["The zone's boundary is listed only where a wave doubles the cell. The softest mode there has 46% of its kinetic energy on Ba, 23% on Li and 22% on Ca. Li moves furthest.", "The remaining notes are on the crystal's structure and ground state.", "At its size, the gap in r²SCAN is typically 20 to 40% too narrow, by our tests, and can be under half the real one."]}, "run_times": {"this_property": ["r²SCAN single point, 26 runs: from 12 s (6 atoms, 192 k-points) to 44 s (12 atoms, 96 k-points) on 4 vCPUs (Intel Xeon), summing to 12 min.", "r²SCAN single point, 52 runs (24 atoms, 48 k-points): 9 to 31 s each on 16 vCPUs, summing to 15 min.", "r²SCAN DFPT permittivity and Born charges with their ground state (6 atoms, 196 k-points, 600-point k-mesh for the density and further k-points of its own for the field's response): 26 s on 16 vCPUs (Intel Xeon).", "phonopy, phonon spectrum and thermal properties from given force constants (6 atoms): 3 s on 4 vCPUs (AMD EPYC).", "phonopy, phonon density of states from given force constants (6 atoms): 2 s on 4 vCPUs (AMD EPYC).", "phonopy, phonon dispersion from given force constants (6 atoms): 2 s on 4 vCPUs (AMD EPYC).", "Together these used 5.0 vCPU-hours."]}}